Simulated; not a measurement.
{"formula": "RbFeMo2O8", "space_group": "P-3m1", "property": "the optical frequencies, with the atoms that move in each", "method": {"name": "lattice dynamics at Γ, starting from the crystal as relaxed in B3LYP", "program": "our DFT code", "as_run": ["Our DFT code calculated the vibrations at Γ by perturbation theory in B3LYP, for the relaxed crystal, in its magnetic order and averaged over that order's domains. The force constants come from a coarser k-mesh than usual, on which soft polar vibrations come out too soft."], "in_general": "The harmonic frequencies at the zone centre of the primitive cell are calculated in the ground state's own method and magnetic order, for a metal or an insulator. They leave out the longitudinal shift, anharmonicity and the rest of the zone, so they can't show that a crystal is stable. Against 15 or more crystals' measurements, r²SCAN's and HSE06's highest frequency was typically 2 or 3% off, more if soft. Our DFT code gives the force constants, or VASP the forces on displaced atoms, from which our own scripts take them. The scripts impose the crystal's symmetry and the acoustic sum rule, and find the modes."}, "notes": ["Our DFT code calculated the vibrations at Γ by perturbation theory in B3LYP, for the relaxed crystal, in its magnetic order and averaged over that order's domains. The force constants come from a coarser k-mesh than usual, on which soft polar vibrations come out too soft."], "caution": "Some of these results are doubtful; see the notes after them.", "values": {"lowest_optical_vibration_at_Γ_in_cm⁻¹": null, "highest_vibration_at_Γ_without_the_longitudinal_shift_in_cm⁻¹": null}, "structure": {"cell": {"a": 5.735, "c": 7.868}, "sites": [["Rb", "1a", 0, 0, 0], ["Fe", "1b", 0, 0, 0.5], ["Mo", "2d", "1/3", "2/3", 0.2792], ["O", "2d", "1/3", "2/3", 0.0607], ["O", "6i", 0.163, 0.837, 0.3491]], "relaxed_in": "B3LYP", "starting_structure": "a calculated one from the Materials Project"}, "notes_on_the_results": {"notes": ["This tool's values are printed only as calculated, and are too unsure to count as results. It has a soft vibration that may be polar, which may need a finer k-mesh than is used for a cell of this size.", "Optical vibrations at Γ in cm⁻¹, each with the element that has the largest share of its kinetic energy: 30 (×2, 78% O), 41 (100% O), 47 (×2, 81% Rb), 75 (81% Rb), 133 (×2, 96% O), 134 (×2, 65% O), 137 (100% O), 155 (75% Mo), 211 (×2, 78% Fe), 253 (59% Fe), 299 (×2, 97% O), 343 (×2, 99% O), 345 (×2, 79% O), 363 (94% O), 364 (66% O), 366 (×2, 75% O), 752 (×2, 78% O), 782 (×2, 78% O), 878 (83% O), 962 (81% O), 974 (97% O), 984 (100% O). In a polar crystal these are the transverse frequencies.", "Each element's frequency in cm⁻¹, if one of its atoms moved in every primitive cell, all in step, with the other atoms held, as a root mean square over sites and directions: Rb 57, Fe 237, Mo 411 and O 510. The root mean square of all the frequencies at Γ, with the three acoustic ones as zero, is 454 cm⁻¹."]}, "run_times": {"this_calculation": ["Our DFT code, B3LYP DFPT Γ-point phonons with their ground state (24 atoms, 12 k-points, spin-polarised): 89 min on 32 vCPUs (Intel Xeon)."]}}